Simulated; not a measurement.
{"formula": "Fe3NbV2(PO4)6", "space_group": "R3", "property": "band gap", "method": {"name": "HSE06, without phonons or spin–orbit coupling", "program": "dft", "known_error": "In our tests on 44 magnetic insulators of 3d metals, HSE06 missed the measured gap, mostly an edge of absorption, by 0.7 eV on average, and was usually too wide."}, "notes": ["The least direct gap is taken within one spin.", "HSE06 can hold up moments and open a false gap in a compound that is really a metal, as many with one d electron or a mixed valence are.", "Coordinates of k are in the reciprocal axes of the conventional cell.", "The remaining notes are on the crystal's structure and ground state.", "r²SCAN+U can choose the wrong magnetic order, or give one to a crystal that really has none."], "structure": {"cell": {"a": 8.615, "c": 20.701}, "sites": [["Fe", "3a", 0, 0, 0], ["Fe", "3a", 0, 0, 0.2115], ["Fe", "3a", 0, 0, 0.4976], ["Nb", "3a", 0, 0, 0.7111], ["V", "3a", 0, 0, 0.3555], ["V", "3a", 0, 0, 0.8568], ["P", "9b", -0.0002, 0.2982, 0.6019], ["P", "9b", 0.0039, 0.7107, 0.1051], ["O", "9b", 0.0114, 0.1944, 0.6626], ["O", "9b", 0.0113, 0.8305, 0.7774], ["O", "9b", 0.0219, 0.1866, 0.2808], ["O", "9b", 0.1359, 0.6664, 0.8332], ["O", "9b", 0.1393, 0.4662, 0.2095], ["O", "9b", 0.1447, 0.6795, 0.7111], ["O", "9b", 0.1659, 0.4854, 0.5973], ["O", "9b", 0.1685, 0.6872, 0.0968]], "relaxed_in": "r²SCAN+U (U = 2.5 eV on Fe and 1 eV on V)", "starting_structure": "a calculated one from the Alexandria database"}, "values": {"band_gap_eV": 1.6, "gap_type": "indirect, but nearly direct", "valence_top_at": "zone-boundary point k = (0, 0.5, 1)", "conduction_bottom_at": "Γ", "least_direct_gap_eV": 1.63, "least_direct_gap_at": "Γ", "sizes_of_the_largest_moments_within_atomic_spheres_μB": {"Fe": 4.05, "V": 2.27}}, "ground_state": {"method": "r²SCAN+U", "program": "dft", "energy_above_hull_meV_per_atom": 59, "band_gap_eV": 0.8, "magnetic_order": "ferrimagnetic"}, "notes_on_the_results": {"notes": ["Both edges belong to the minority spin."]}, "run_times": {"this_property": ["HSE06 single point with band energies (36 atoms, 16 k-points, bands at 2 k-points, spin-polarised): 3.1 min on 16 vCPUs (AMD EPYC)."]}}